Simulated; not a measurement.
{"film": "amorphous InGaZnO₄", "defect": "one H in an oxygen vacancy", "method": "Plane-wave PAW DFT in VASP 6.6.1, with the potentials In_d, Ga_d_GW, Zn, O and H, at 450 eV, in a periodic amorphous cell of about 72 metal atoms, made self-consistent at the one k-point (¼, ¼, ¼). Each run begins with a rough one in PBEsol, which in a charged cell gives a BRMIX warning, as it starts from neutral atoms. Every run is a single point at a structure that r²SCAN relaxed in our DFT code, in a cell that a learned potential had quenched. A defect's structure is a minimum from a search about one site. It needn't be the lowest there, nor its charge the stable one. The cell has one defect for about 100 O, and a uniform background cancels any charge. Its O are matched to the perfect film's by the least movement, which also names any vacant site, and a distance from the defect is from the nearest of that site and its H. r²SCAN and LAK are meta-GGAs, and HSE06 is a screened hybrid. A quadrupole coupling, as NMR sees it, is C_Q = eQV_zz/h, where V_zz is the largest principal value in size of the electric field gradient at the nucleus, with the atoms at rest and no spin. η is that tensor's asymmetry, from 0 to 1, and near 1 the sign of C_Q means little. Q is 2.85783 for ²H, −25.58 for ¹⁷O, 772 for ¹¹⁵In, 107 for ⁷¹Ga and 122 for ⁶⁷Zn, in mb (Pyykkö, Mol. Phys. 116, 1328, 2018), the last good to 8%. The cores are frozen, so their polarisation is left out. The atoms described are any H, any hydroxyl's O, the nearest metal to any H on metal and, where electrons are trapped, the nearby metal or pair of metals whose spheres gain most s electrons in r²SCAN. Beside an H, those must also match the metals that hold the electrons in our DFT code. If that leaves no O or no metal, the most changed one is added, which is that within 4 Å whose 1s level the defect moves most, up or down. In, Ga and Zn count as bonded to O within 2.65, 2.35 and 2.5 Å, and to H within 2.45, 2.2 and 2.25, and H to O within 1.3.", "film's_making": "The film is modelled by 8 cubic, periodic and stoichiometric cells of 168 atoms, with no surface and no hydrogen of their own. A learned potential cooled each from a melt, at 10 K/ps from 1,900 to 700 K, at no pressure. r²SCAN relaxed the cells to zero pressure, though a cube keeps a shear stress of about 1 GPa, and aged them: it put a vacancy (neutral, and +2) or a proton at each O, or a hydride beside each metal atom, relaxed, undid that and relaxed again, and kept any form that was over 0.04 eV lower with no O–O or metal–metal bond. A wider search can still find lower ones. A sputtered or ALD film isn't made so, and its structure may differ.", "known_errors": "Against PySCF's r²SCAN with all electrons in 11 small molecules, the gradients at In, Ga and Zn were on average 10 to 12% too small with the usual potentials, and 2 to 4% with semicore ones, which free the next s and p shells. With either they were about 4% too small at O, and 3% too large at H. In four cells of amorphous InGaZnO₄, semicore potentials raised In's by 10%, Ga's by 9% and Zn's by 4%. No value here is corrected for that. In five defects' cells with the usual potentials, a cutoff of 600 eV or four k-points moved an element's in r²SCAN by under 1% on average. No larger cell was tried, and no second code has repeated a film.", "lab_check": "Against seven measured couplings of Zn, Ga and O in crystalline oxides and hydroxides, r²SCAN's median miss was 20%, which misses our bar of 15%, LAK's 20% and HSE06's 18%. r²SCAN's were 20 to 26% too small at three Ga, 43% at the one Zn, and up to 17% too large at three O. With semicore potentials, which we tried afterwards, its median miss was 18%. We found none at In or H, or in a film.", "series": "Quadrupole couplings: single H atoms in oxygen vacancies in amorphous InGaZnO₄", "cell": {"name": "cell 6, site 73", "atoms_with_no_defect": "In24 Ga24 Zn24 O96", "side_Å": 12.75, "film's_density_g/cm³": 5.84}, "charge": "+1", "hydrogen_is": "H on metal", "metals_about_the_vacant_site_in_the_perfect_film": "In3Ga", "atoms_within_4_Å_of_the_defect_or_described_below,_by_their_numbers_in_this_cell,_xyz_in_Å": "the vacant site: 0.16 0.41 -0.18; H 167: 0.00 0.00 0.00; Ga 32: -1.58 0.26 0.66; In 12: 1.88 -0.94 -0.13; In 9: -0.49 -0.18 -2.39; O 163: -1.65 2.08 0.12; O 157: -2.27 -0.17 -1.17; In 0: 0.12 2.98 -0.68; O 133: -1.10 -0.42 2.38; O 138: 0.03 1.80 -2.45; O 154: 2.87 0.93 0.30; O 152: 1.38 -1.11 -2.20; O 149: 0.74 -2.78 0.11; O 116: 1.91 -0.96 1.99; Ga 41: 0.38 -1.33 2.96; O 144: -1.23 -2.27 -2.43; O 110: 1.07 2.22 2.79; O 108: -3.36 -0.01 1.27; O 93: 2.03 3.49 0.02; Ga 30: -2.77 -1.99 -1.46; In 2: 2.66 0.96 2.50; Zn 65: -3.14 1.67 -1.55; In 4: 0.71 -3.19 -1.91", "nuclei": [{"nucleus": "²H of atom 167", "is": "an H on metal", "neighbours_(and_how_many_O_each_metal_has)": "Ga at 1.73 Å (4 O), In at 2.11 Å (5 O), In at 2.45 Å (5 O); nearest O at 2.56 and 2.66 Å", "C_Q_MHz": {"r²SCAN": 0.055, "LAK": 0.058, "HSE06": 0.058}, "η": {"r²SCAN": 0.22, "LAK": 0.22, "HSE06": 0.21}}, {"nucleus": "¹⁷O of atom 157", "is": "the most changed O within 4 Å", "neighbours_(and_how_many_O_each_metal_has)": "Ga at 1.91 Å (4 O), Ga at 2.01 Å (4 O), Zn at 2.07 Å (5 O), In at 2.16 Å (5 O)", "from_the_defect_Å": 2.56, "in_the_perfect_film": "Ga at 1.88 Å (4 O), Ga at 2.01 Å (5 O), Zn at 2.08 Å (5 O), In at 2.19 Å (6 O)", "moved_from_there_Å": 0.04, "in_the_perfect_film_in_r²SCAN": {"C_Q_MHz": -2.27, "η": 0.75}, "C_Q_MHz": {"r²SCAN": -1.97, "LAK": -1.91, "HSE06": -1.98}, "η": {"r²SCAN": 0.72, "LAK": 0.7, "HSE06": 0.76}}, {"nucleus": "⁷¹Ga of atom 32", "is": "the nearest metal to an H on metal", "neighbours": "O at 1.90, 1.91, 1.91 and 2.01 Å; H at 1.73 Å; nearest metal Zn at 3.05 Å", "from_the_defect_Å": 1.73, "in_the_perfect_film": "O at 1.91, 1.93, 1.93, 1.94 and 2.01 Å; nearest metal Zn at 3.00 Å", "moved_from_there_Å": 0.07, "in_the_perfect_film_in_r²SCAN": {"C_Q_MHz": 22.2, "η": 0.41}, "C_Q_MHz": {"r²SCAN": 19.9, "LAK": 19.9, "HSE06": 20.5}, "η": {"r²SCAN": 0.2, "LAK": 0.2, "HSE06": 0.21}}], "other_atoms_within_4_Å": {"columns": "the atom (and its neighbours), its distance from the defect in Å, C_Q in MHz in the perfect film in r²SCAN, the same here in r²SCAN, LAK and HSE06, and η here in r²SCAN", "rows": ["In 12 (5 O and 1 H, was 6 O) 2.11 89 182 181 194 0.29", "In 9 (5 O and 1 H, was 6 O) 2.37 202 289 286 302 0.35", "O 163 (InGaZn2) 2.48 -1.06 2.09 1.90 2.25 0.70", "In 0 (5 O, was 6 O) 2.61 -182 169 166 178 0.97", "O 133 (InGa2) 2.66 5.42 5.40 4.91 5.69 0.61", "O 138 (In3) 2.66 4.42 5.07 4.64 5.40 0.44", "O 154 (In2GaZn) 2.80 3.76 4.54 4.32 4.72 0.55", "O 152 (In3Ga) 2.81 -2.51 -2.50 -2.42 -2.52 0.92", "O 149 (In3) 2.88 4.27 4.18 3.78 4.45 0.56", "O 116 (In2GaZn) 2.92 1.40 -1.12 -1.09 1.17 0.99", "Ga 41 (4 O) 3.27 12.6 12.7 12.6 13.0 0.52", "O 144 (In3Ga) 3.55 -2.02 -2.05 -1.91 -2.15 0.84", "O 110 (In2Zn) 3.60 3.94 3.78 3.46 3.97 0.73", "O 108 (InGa2) 3.60 5.50 5.43 5.04 5.67 0.33", "O 93 (In2GaZn) 3.61 4.27 3.97 3.82 4.10 0.74", "Ga 30 (4 O) 3.71 -13.6 16.2 16.2 17.0 0.71", "In 2 (6 O) 3.71 157 165 164 175 0.34", "Zn 65 (5 O) 3.78 13.1 -13.2 -13.5 -13.7 0.90", "In 4 (6 O) 3.79 168 166 164 175 0.71"]}, "run_times": ["r²SCAN ground state, with core levels and field gradients, in VASP, 2 runs (168 atoms): 497 to 686 s each on 16 vCPUs (AMD EPYC, Intel Xeon).", "LAK ground state, with core levels and field gradients, in VASP (168 atoms): 1,008 s on 16 vCPUs (Intel Xeon).", "HSE06 ground state, with core levels and field gradients, in VASP (168 atoms): 3,043 s on 16 vCPUs (AMD EPYC)."]}